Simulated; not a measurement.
{"formula": "Sr2CaPd2", "space_group": "P4/mbm", "property": "plasma frequency and Fermi velocity", "method": {"name": "r²SCAN", "program": "The DFT code and BoltzTraP2 26.3.1", "known_error": "In our tests on 28 metals, its plasma frequencies missed the measured ones by 13% in the median and were mostly too high, most of all in the magnets Fe and FeSn, at 1.7 and 2.6 times the measured."}, "notes": ["BoltzTraP2 interpolated the bands from 1215 irreducible k-points. The sums over the Fermi surface are at 300 K, without spin–orbit coupling. The plasma frequency is Drude's, unscreened. All electrons are taken to have one mean free path λ, which isn't calculated. Correlations that make electrons heavier are left out."], "structure": {"cell": {"a": 8.019, "c": 4.435}, "sites": [["Sr", "4g", 0.1645, 0.6645, 0], ["Ca", "2b", 0, 0, 0.5], ["Pd", "4h", 0.3748, 0.8748, 0.5]], "relaxed_in": "r²SCAN", "starting_structure": "a calculated one from the Open Quantum Materials Database"}, "values": {"plasma_frequency_eV": 1.57, "rms_fermi_velocity_1e5_m_per_s": 3.5, "resistivity_times_mean_free_path_1e-16_ohm_m2": 73.2, "lowest_plasma_frequency_eV": 1.5, "highest_plasma_frequency_eV": 1.61, "resistivity_times_mean_free_path_along_best_axis_1e-16_ohm_m2": 72.9, "resistivity_times_mean_free_path_along_worst_axis_1e-16_ohm_m2": 73.4}, "ground_state": {"method": "r²SCAN", "program": "dft", "energy_above_hull_meV_per_atom": 39, "magnetic_order": "none"}, "notes_on_the_results": {"notes": ["The plasma frequency is 1.61 eV in the ab plane and 1.50 along c, with a root mean square of 1.57. On their own k-mesh, these sums have 0.22 states per eV and atom at the Fermi level.", "The resistivity times λ is 73.4 × 10⁻¹⁶ Ω m² in the ab plane and 72.9 along c, with a harmonic mean of 73.2."]}, "run_times": {"this_property": ["r²SCAN single point with band energies (10 atoms, 160 k-points, bands at 40 k-points): 25 s on 4 vCPUs (AMD EPYC).", "r²SCAN single point with band energies, 8 runs (10 atoms, 160 k-points): from 11 s (bands at 90 k-points) to 34 s (bands at 1,215 k-points) on 16 vCPUs (AMD EPYC), summing to 2.6 min.", "BoltzTraP2, band interpolation and Boltzmann transport, 5 runs (10 atoms, 4 bands): from 3 s (40 irreducible k-points) to 9 s (1,215 irreducible k-points) on 4 vCPUs (AMD EPYC), summing to 22 s.", "Together these used 45 vCPU-minutes."]}}